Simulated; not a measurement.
{"formula": "Pd2PtSn", "space_group": "P4/mmm", "property": "optical response and colour of a metal", "method": {"name": "r²SCAN", "program": "dft", "known_error": "In our tests on 21 metals, its reflectance near 633 nm missed the measured one by 4 percentage points in the median, but by 19 to 28 in copper, TiN and AuAl₂, and in an earlier test by 38 in VN."}, "notes": ["The spectrum is that of independent particles, without local fields or spin–orbit coupling. The free electrons' damping isn't calculated, but taken as 0.1 eV. The transitions between bands are smeared by 0.1 eV, and their lifetimes, which would smooth peaks and dips, are left out.", "A reflectance is a flat surface's at normal incidence, and the colour is that of its mirror reflection in daylight. They and ε are means over polarisations. The film is free-standing and has that mean ε, and the sunlight is AM1.5G. The sphere is far smaller than the wavelength, and a value for a range is a mean over photon energy.", "The lowest plasmon is taken as the first energy at which ε₁ rises through zero with an ε₂ under 2, or under 5 if that zero is sharp. The strongest peak of energy loss can lie far higher. Over 8 eV ε₁ often grazes zero, so the plasmon can be many eV wide, and another zero could have counted. Its energy hasn't been tested against measurement."], "structure": {"cell": {"a": 3.991, "c": 4.043}, "sites": [["Pd", "2e", 0, 0.5, 0.5], ["Pt", "1a", 0, 0, 0], ["Sn", "1c", 0.5, 0.5, 0]], "relaxed_in": "r²SCAN", "starting_structure": "a calculated one from the Alexandria database"}, "values": {"unscreened_plasma_energy_of_free_electrons_eV": 1.95, "least_unscreened_plasma_energy_over_polarisations_eV": 1.88, "polarisation_of_plasmon_and_onset": "none, as they are those of the mean ε", "lowest_plasmon_eV": 21.52, "interband_onset_eV": null, "reflectance_percent": {"450 nm": 63, "550 nm": 67, "633 nm": 67, "650 nm": 67}, "permittivity_at_633_nm": {"ε1": -7.1, "ε2": 37}, "interband_ε2": {"0.5 eV": 33, "0.75 eV": 33, "1 eV": 35, "1.25 eV": 47, "1.5 eV": 57, "2 eV": 36, "3 eV": 14, "5 eV": 6.7}, "plasmonic_quality_−ε1/ε2_at_633_nm": 0.19, "colour_CIELAB": {"L*": 85, "a*": -1, "b*": 3, "C*": 3}, "sunlight_absorbed_by_an_opaque_piece_percent": 36, "daylight_through_a_10_nm_film_percent": 13, "width_of_hyperbolic_range_eV": 0.0, "absorption_of_a_small_sphere_in_water_um2_per_um3": {"400 to 700 nm": 12, "700 to 1350 nm": 2.2}, "mean_interband_ε2_from_800_to_2500_nm": 41}, "ground_state": {"method": "r²SCAN", "program": "dft", "energy_above_hull_meV_per_atom": 0, "magnetic_order": "none"}, "notes_on_the_results": {"notes": ["The DFT code found the electrons' ground state again for the spectrum, with its own PAW datasets, at the structure that an earlier build had relaxed. The spectrum's ε₁ includes, at each photon energy, the part from the empty bands above those that are summed, and from the atoms' cores where their datasets allow that.", "The free electrons' plasma energy is 1.95 eV (1.9 across c and 2.1 along c). The mean ε₁ first rises through zero at 0.21 eV, but with an ε₂ of 74 that is too damped to count as a plasmon. The lowest zero that is sharp, or has little loss, is the plasmon at 21.52 eV.", "Up to 8 eV, the mean ε₂ of the transitions between bands has a local peak of 57 at 1.5 eV. It is already over 1 at 0.3 eV, the lowest energy that is looked at, so no onset is given. A clear window, in which it stays under 1 just above the plasmon, is looked for only where the plasmon lies under 5 eV.", "The absorption of a small sphere of it in water has no strong, clear peak between 0.5 and 5 eV, but rises to 60 μm² per μm³ by 5 eV. The sphere's plasmon needs ε₁ near −3.5 and a small ε₂.", "From 4.63 eV to 5.76 eV, ε₁ is negative for one polarisation and positive for another, and that is the widest of several such stretches. But to count as hyperbolic it has to be larger in size than ε₂ in both, and no such range is 0.05 eV wide. Within that stretch it comes nearest at 4.89 eV, where ε is 0.79 + 6.7i across c and −0.69 + 5.9i along c."]}, "run_times": {"this_property": ["r²SCAN single point with independent-particle optics (4 atoms, 896 k-points, 37 empty bands, k·p interpolation between 448 of the k-points): 28 s on 16 vCPUs (Intel Xeon)."]}}